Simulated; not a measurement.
{"formula": "La8NiAg2", "space_group": "C2/m", "property": "relaxed structure and formation energy", "method": {"name": "r²SCAN", "program": "dft", "known_error": "On alloys and other crystals with few anions or none in our tests, it missed measured formation enthalpies by 0.05 eV per atom and volumes by 1.5% on average. Its competing phases and elements may have used any of our builds. Put on one zero, their energies agreed within 0.13 meV per atom in nine of ten, but about one magnetic run in fifty ended in another state."}, "notes": ["A learned potential took the relaxation's first steps, and DFT finished it. No distortion of lower symmetry was looked for, except any that an order of spins or orbitals brings, so the crystal may be unstable against one.", "The hull is built from a list of measured and predicted phases of these elements, in the same method. Most of those were relaxed by a learned potential and then loosely by DFT, which in a few left the potential's cell as it was.", "In our tests the cohesive energies of 22 transition metals missed by 0.4 eV per atom on average, and a compound carries its elements' errors in proportion.", "The states at the Fermi level are averaged over about 0.1 eV.", "A label such as La1 counts that element's sites, in the structure's order.", "The formation energy is relative to double hcp La, ferromagnetic fcc Ni and fcc Ag.", "Our list of phases has no other structure of this formula, so none was compared."], "values": {"formation_energy_eV_per_atom": -0.131, "energy_above_hull_meV_per_atom": 30, "cohesive_energy_eV_per_atom": 3.93, "band_gap_eV": 0.0, "states_at_fermi_level_per_eV_per_atom": 0.87, "unenhanced_sommerfeld_coefficient_mJ_per_K2_per_mol_of_atoms": 2.05, "density_g_per_cm3": 6.88, "volume_Å3_per_atom": 30.39, "magnetic_order": "none", "dimensions_of_bonding": 3, "is_polar": false, "nearest_neighbours_Å": {"La–Ni": 2.97, "La–Ag": 3.07}, "neighbours": {"La1": "1 Ni at 2.97 Å, 2 Ag at 3.35 Å and 8 La at 3.44 to 3.86 Å", "La2": "3 Ag (1 at 3.07 and 2 at 3.33 Å), 1 Ni at 3.13 Å and 7 La at 3.39 to 3.99 Å", "La3": "4 Ag (1 at 3.13, 2 at 3.73 and 1 at 4.00 Å) and 10 La at 3.39 to 4.07 Å", "La4": "1 Ag at 3.07 Å, 10 La at 3.08 to 4.18 Å and 2 Ni at 3.09 Å [1 more Ag at 4.14 Å]", "Ni": "8 La (2 at 2.97, 4 at 3.09 and 2 at 3.13 Å) [cube]", "Ag": "9 La at 3.07 to 3.73 Å"}, "energy_above_that_mixture_meV_per_atom": 30}, "structure": {"cell": {"a": 19.08, "b": 5.355, "c": 7.01, "beta": 110.99}, "sites": [["La", "4i", 0.0873, 0, 0.4464], ["La", "4i", 0.1648, 0, 0.0077], ["La", "4i", 0.2958, 0, 0.6735], ["La", "4i", 0.4808, 0, 0.1954], ["Ni", "2a", 0, 0, 0], ["Ag", "4i", 0.3322, 0, 0.2727]], "relaxed_in": "r²SCAN", "before_relaxation": {"source": "a calculated one from the Alexandria database", "space_group": "C2/m", "cell": {"a": 19.019, "b": 5.384, "c": 7.02, "beta": 110.68}, "sites": [["La", "4i", 0.0878, 0, 0.448], ["La", "4i", 0.163, 0, 0.0047], ["La", "4i", 0.2962, 0, 0.677], ["La", "4i", 0.4814, 0, 0.1986], ["Ni", "2a", 0, 0, 0], ["Ag", "4i", 0.3312, 0, 0.2731]]}}, "notes_on_the_results": {"notes": ["No lower state came from starting with parallel or opposed spins."]}, "run_times": {"relaxation_and_ground_state": ["The learned potential PET-OMat, first guess at the structure, which DFT may not use (11 atoms): 11 s on 4 vCPUs (AMD EPYC).", "r²SCAN single point, 5 runs (11 atoms): from 18 s (120 k-points, light settings) to 42 s (36 k-points, spin-polarised) on 4 vCPUs (AMD EPYC), summing to 2.1 min.", "r²SCAN single point, 17 runs: from 16 s (11 atoms, 120 k-points, spin-polarised, light settings) to 52 s (22 atoms, 60 k-points, spin-polarised, light settings) on 16 vCPUs (AMD EPYC), summing to 8.6 min.", "r²SCAN relaxation (11 atoms, 144 k-points, 8 steps): 35 s on 16 vCPUs (AMD EPYC).", "r²SCAN single point with band energies (11 atoms, 144 k-points, bands at 180 k-points): 47 s on 16 vCPUs (AMD EPYC).", "Together these used 2.8 vCPU-hours."]}}